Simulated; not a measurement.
{"formula": "BaAl2Te4", "space_group": "P4/nbm", "property": "lattice thermal conductivity", "of": {"temperature_K": 300}, "method": {"name": "the phonons' Boltzmann equation with three-phonon, four-phonon and isotope scattering, and wave-like tunnelling between branches, on forces from r²SCAN+rVV10", "program": "The DFT code, phono3py 4.13 and FourPhonon 1.3, with our own scripts for the force constants", "known_error": "In our test of r²SCAN near 300 K on 44 crystals that are bonded in three dimensions, it lay typically 13% above single crystals' measured values and 50% above polycrystals', and one in ten was off by a factor of 2."}, "notes": ["The conductivity is a mean over directions, for the perfect lattice as it is at 0 K, whether or not that survives to this temperature.", "The force constants were fitted to the forces in 72 randomly displaced supercells, with Born charges found by perturbation theory with r²SCAN.", "The strongest bonds set the cubic forces' share, which says little of a loosely held atom.", "The carriers' medians are weighted by the heat that each mode carries, and that of the free path needn't be the product of the other two. These medians follow whichever modes still carry the heat, so more scattering can raise them.", "The carriers' speed along a direction is only its part that way, and the figures that name no direction are of the mean.", "Branches are counted from the lowest at each wavevector.", "The phonons' mesh has 539 wavevectors, and a listed mode's share of the heat is that of all its equivalent wavevectors together. The modes nearest Γ also stand for the longer waves that the mesh misses, so their shares, and those of the lowest frequencies, depend on the mesh.", "Tunnelling between branches is in the conductivity, and is left out of the shares of the heat and of the medians.", "The grains' walls are taken to scatter every phonon. The values by axis within one grain have the bulk crystal's tunnelling.", "Wavevectors q are in the reciprocal axes of the conventional cell.", "The values leave out spin–orbit coupling.", "The remaining notes are on the crystal's structure and ground state.", "The gap in r²SCAN+rVV10 is typically 20 to 30% too narrow, by our tests.", "With spin–orbit coupling a gap in r²SCAN+rVV10 is usually too narrow, so it needn't be nearer the real one than the gap without."], "caution": "Some of these results are doubtful; see the notes after them.", "values": {"conductivity_W_per_m_K": 2.1, "conductivity_by_axis_W_per_m_K": {"a": 1.5, "b": 1.5, "c": 3.2}, "isotopically_pure_conductivity_W_per_m_K": 2.1, "conductivity_in_100_nm_grains_W_per_m_K": 1.4, "conductivity_by_axis_within_one_100_nm_grain_W_per_m_K": {"a": 1.1, "b": 1.1, "c": 2.2}, "frequency_below_which_heat_is_carried_in_100_nm_grains_cm-1": {"50%": 44, "90%": 306}, "percent_of_heat_by_the_lowest_three_branches_in_100_nm_grains": 43, "lattice_thermal_diffusivity_mm2_per_s": 1.8, "isochoric_heat_capacity_MJ_per_m3_K": 1.12, "heat_carriers": {"median_free_path_nm": 29, "median_speed_km_per_s": 1.6, "median_lifetime_ps": 17, "percent_of_heat_capacity_that_carries_half_the_heat": 1.6}, "heat_carriers_along_the_best_direction": {"median_speed_km_per_s": 1.3, "median_lifetime_ps": 15, "percent_of_heat_capacity_that_carries_half_the_heat": 1.5}, "heat_carriers_along_the_worst_direction": {"median_speed_km_per_s": 1.1, "median_lifetime_ps": 19, "percent_of_heat_capacity_that_carries_half_the_heat": 0.68}, "frequency_below_which_heat_is_carried_cm-1": {"50%": 33, "90%": 295}, "percent_of_heat_by_frequency_cm-1": {"0 to 50": 67, "50 to 100": 19, "100 to 150": 3, "150 to 200": 0, "200 to 250": 0, "250 to 300": 2, "300 to 350": 8, "over 350": 1}, "percent_of_heat_by_branch": {"1": 17, "2": 22, "3": 17, "4": 9, "5": 2, "6": 1, "7 to 42": 31}, "modes_that_carry_the_most_heat": [{"branch": 3, "at": "q = (0, 0, 1/11)", "equivalent_wavevectors": 2, "frequency_cm-1": 17, "speed_km_per_s": 3.6, "lifetime_ps": 150, "percent_of_heat": 4.7}, {"branch": 3, "at": "q = (1/7, 0, 1/11)", "equivalent_wavevectors": 8, "frequency_cm-1": 23, "speed_km_per_s": 3.1, "lifetime_ps": 38, "percent_of_heat": 3.6}, {"branch": 2, "at": "q = (1/7, 0, 1/11)", "equivalent_wavevectors": 8, "frequency_cm-1": 14, "speed_km_per_s": 1.8, "lifetime_ps": 80, "percent_of_heat": 2.7}, {"branch": 2, "at": "q = (1/7, 0, 0)", "equivalent_wavevectors": 4, "frequency_cm-1": 10, "speed_km_per_s": 1.9, "lifetime_ps": 120, "percent_of_heat": 2.5}, {"branch": 3, "at": "q = (1/7, 0, 0)", "equivalent_wavevectors": 4, "frequency_cm-1": 16, "speed_km_per_s": 2.8, "lifetime_ps": 46, "percent_of_heat": 2.3}, {"branch": 1, "at": "q = (1/7, 0, 1/11)", "equivalent_wavevectors": 8, "frequency_cm-1": 13, "speed_km_per_s": 1.8, "lifetime_ps": 64, "percent_of_heat": 2.0}, {"branch": 2, "at": "q = (1/7, 1/7, 1/11)", "equivalent_wavevectors": 8, "frequency_cm-1": 17, "speed_km_per_s": 1.8, "lifetime_ps": 66, "percent_of_heat": 1.9}, {"branch": 1, "at": "q = (1/7, 0, 0)", "equivalent_wavevectors": 4, "frequency_cm-1": 10, "speed_km_per_s": 1.7, "lifetime_ps": 100, "percent_of_heat": 1.9}], "heat_capacity_weighted_anharmonic_linewidth_percent_of_frequency": 1.1, "cubic_forces_at_classical_thermal_displacements_percent_of_harmonic": 19, "four_phonon_percent_of_heat_carrying_phonons_scattering": 10, "tunnelling_percent_of_conductivity": 4}, "structure": {"origin_choice": 2, "cell": {"a": 8.551, "c": 6.709}, "sites": [["Ba", "2a", 0.25, 0.25, 0], ["Al", "2c", 0.75, 0.25, 0], ["Al", "2d", 0.75, 0.25, 0.5], ["Te", "8m", 0.0821, 0.9179, 0.2513]], "relaxed_in": "r²SCAN+rVV10", "starting_structure": "a measured one from the Crystallography Open Database"}, "ground_state": {"method": "r²SCAN+rVV10", "program": "dft", "energy_above_hull_meV_per_atom": 0, "magnetic_order": "none"}, "notes_on_the_results": {"notes": ["The conductivity would be 14% higher without four-phonon scattering, and 1% lower in the relaxation-time approximation.", "Our own correction for the longest sound waves, which phono3py's mesh samples poorly, gives 10% of the conductivity.", "Tunnelling isn't calculated again for the mean values without four-phonon scattering, with one isotope of each element and in grains, but is held at 0.08 W/(m K).", "By the fitted force constants, the lowest optical mode at Γ is 30 cm⁻¹, with 57% of its kinetic energy on Ba and 43% on Te; and the lowest mode of the waves that double the cell, at X, is 30 cm⁻¹, with 69% of its kinetic energy on Te and 24% on Ba. Under 40 cm⁻¹ the fit can be off by tens of cm⁻¹, and can hide a weak instability.", "A separate calculation of its harmonic spectrum, by frozen waves, found no imaginary mode at its own wavevectors."]}, "run_times": {"this_property": ["Drawing of randomly displaced supercells: 1 s on 4 vCPUs (Intel Xeon).", "r²SCAN+rVV10 single point, 76 runs: from 9 s (42 atoms, 4 k-points) to 44 s (70 atoms, 9 k-points) on 16 vCPUs (AMD EPYC), summing to 23 min.", "r²SCAN DFPT permittivity and Born charges with their ground state (14 atoms, 36 k-points, further k-points of its own for the field's response): 49 s on 16 vCPUs (AMD EPYC).", "phono3py and FourPhonon, phonon Boltzmann transport with three-phonon scattering and randomly sampled four-phonon processes, after a fit of force constants to given forces (14 atoms, 539 three-phonon q-points): 2.2 min on 16 vCPUs (Intel Xeon).", "Together these used 7.0 vCPU-hours."]}}